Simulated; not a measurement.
{"formula": "C6H2CaO4S", "space_group": "Pbcm", "property": "electric field gradients and quadrupole couplings", "method": {"name": "r²SCAN+rVV10", "program": "dft", "known_error": "In our tests on 74 crystals, 83 quadrupole couplings of various elements lay typically 10% from the measured ones, and within 25% four times in five, though small ones can be far off."}, "notes": ["The gradients are for atoms at rest. Vzz is the tensor's principal value of largest size. A coupling is the size of eQVzz/h, for the isotope's tabulated quadrupole moment Q (Stone, IAEA, INDC(NDS)-0833, 2021). A site's number counts its element's sites in the structure's order.", "Our tests had no ²H. Where water or a CH₃, NH₃ or NH₄ group turns, a measured coupling is an average, and can be far smaller.", "The remaining notes are on the crystal's structure and ground state.", "The gap in r²SCAN+rVV10 is typically 20 to 30% too narrow, by our tests."], "caution": "Some of these results are doubtful; see the notes after them.", "structure": {"cell": {"a": 5.333, "b": 6.816, "c": 18.079}, "sites": [["Ca", "4c", 0.1562, 0.25, 0], ["H", "8e", 0.1058, 0.5265, 0.1768], ["C", "8e", 0.0479, 0.5219, 0.7112], ["C", "8e", 0.2679, 0.5951, 0.6822], ["C", "8e", 0.3366, 0.6124, 0.6036], ["O", "8e", 0.1686, 0.5641, 0.5562], ["O", "8e", 0.4482, 0.1712, 0.5877], ["S", "4d", 0.4725, 0.8332, 0.25]], "relaxed_in": "r²SCAN+rVV10", "starting_structure": "a measured one from the Crystallography Open Database"}, "values": {"sites": {"Ca": {"Vzz_1e21_V_per_m2": 1.8, "asymmetry": 0.37, "isotope": "43Ca", "quadrupole_coupling_size_MHz": 1.77, "highest_NQR_line_MHz": 0.375}, "H": {"Vzz_1e21_V_per_m2": 2.92, "asymmetry": 0.05, "isotope": "2H", "quadrupole_coupling_size_MHz": 0.202, "highest_NQR_line_MHz": 0.154}, "C1": {"Vzz_1e21_V_per_m2": 2.76, "asymmetry": 0.15}, "C2": {"Vzz_1e21_V_per_m2": -2.01, "asymmetry": 0.29}, "C3": {"Vzz_1e21_V_per_m2": 3.71, "asymmetry": 0.35}, "O1": {"Vzz_1e21_V_per_m2": -12.6, "asymmetry": 0.81, "Vzz_axis": "at 89° to its shortest bond (to C)", "isotope": "17O", "quadrupole_coupling_size_MHz": 7.81, "highest_NQR_line_MHz": 2.13}, "O2": {"Vzz_1e21_V_per_m2": -13.6, "asymmetry": 0.46, "Vzz_axis": "at 89° to its shortest bond (to C)", "isotope": "17O", "quadrupole_coupling_size_MHz": 8.43, "highest_NQR_line_MHz": 2.43}, "S": {"Vzz_1e21_V_per_m2": 15.5, "asymmetry": 0.36, "isotope": "33S", "quadrupole_coupling_size_MHz": 26.0, "highest_NQR_line_MHz": 13.3}}}, "ground_state": {"method": "r²SCAN+rVV10", "program": "dft", "energy_above_hull_meV_per_atom": 182, "magnetic_order": "none"}, "notes_on_the_results": {"notes": ["By Löwdin's projections, O1's p orbital along the axis of Vzz holds 1.83 electrons, and the two across it 1.53 each on average; O2's p orbital along the axis of Vzz holds 1.83 electrons, and the two across it 1.51 each on average. These counts move charge from anions to cations, so they compare only between sites with like neighbours, and to about 0.03 electron. In our tests such counts followed large changes of a gradient, but not always those of about 10%.", "Where the asymmetry is near 1, Vzz's sign and axis say little."]}, "run_times": {"this_property": ["r²SCAN+rVV10 single point with electric field gradients (56 atoms, 60 k-points): 20 s on 16 vCPUs (AMD EPYC).", "r²SCAN+rVV10 single point (56 atoms, 60 k-points): 35 s on 16 vCPUs (AMD EPYC).", "Together these used 15 vCPU-minutes."]}}